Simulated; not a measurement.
{"formula": "GaSbS", "space_group": "Cmc2_1", "property": "electric field gradients and quadrupole couplings", "method": {"name": "r²SCAN+rVV10", "program": "dft", "known_error": "In our tests on 74 crystals, 83 quadrupole couplings of various elements lay typically 10% from the measured ones, and within 25% four times in five, though small ones can be far off."}, "notes": ["The gradients are for atoms at rest. Vzz is the tensor's principal value of largest size. A coupling is the size of eQVzz/h, for the isotope's tabulated quadrupole moment Q (Stone, IAEA, INDC(NDS)-0833, 2021).", "Spin–orbit coupling is left out, which can move the gradients at and beside Sb. In our tests it moved some heavy elements' by next to nothing, and Bi's in Bi₂Se₃ by over half."], "caution": "Some of these results are doubtful; see the notes after them.", "values": {"sites": {"Ga": {"Vzz_1e21_V_per_m2": -7.85, "asymmetry": 0.61, "isotope": "69Ga", "quadrupole_coupling_size_MHz": 32.4, "highest_NQR_line_MHz": 17.2}, "Sb": {"Vzz_1e21_V_per_m2": -11.4, "asymmetry": 0.64, "Vzz_axis": "towards a neighbouring Ga", "isotope": "121Sb", "quadrupole_coupling_size_MHz": 150, "highest_NQR_line_MHz": 42.2}, "S": {"Vzz_1e21_V_per_m2": -7.03, "asymmetry": 0.68, "isotope": "33S", "quadrupole_coupling_size_MHz": 11.8, "highest_NQR_line_MHz": 6.33}}}, "structure": {"cell": {"a": 3.425, "b": 14.968, "c": 5.945}, "sites": [["Ga", "4a", 0, 0.1912, 0], ["Sb", "4a", 0, 0.0158, 0.0378], ["S", "4a", 0, 0.2159, 0.6046]], "relaxed_in": "r²SCAN+rVV10", "starting_structure": "a calculated one from the Alexandria database"}, "ground_state": {"method": "r²SCAN+rVV10", "program": "dft", "energy_above_hull_meV_per_atom": 98, "magnetic_order": "none"}, "notes_on_the_results": {"notes": ["At Sb, a coarser mesh of k-points changes the gradient by 7%.", "By Löwdin's projections, Sb's p orbital along the axis of Vzz holds 1.10 electrons, and the two across it 1.04 each on average. These counts move charge from anions to cations, so they compare only between sites with like neighbours, and to about 0.03 electron. In our tests an imbalance of under 0.2 electron followed the gradient poorly.", "At Ga and S, a coarser mesh of k-points may change the gradient by up to a quarter, or by 0.04 × 10²¹ V/m² where it is small."]}, "run_times": {"this_property": ["r²SCAN+rVV10 single point with electric field gradients, 2 runs (6 atoms): 10 s (1,440 k-points) and 18 s (2,688 k-points) on 16 vCPUs (AMD EPYC).", "r²SCAN+rVV10 single point (6 atoms, 756 k-points): 34 s on 4 vCPUs (AMD EPYC).", "Together these used 9.7 vCPU-minutes."]}}